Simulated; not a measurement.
{"formula": "KN3", "space_group": "I4/mcm", "property": "relaxed structure and ground state", "method": {"name": "PBE", "program": "dft", "in_general": "The crystal is relaxed with density functional theory in a plane-wave PAW code, using PBE, a GGA functional, with spin. DFT starts from a learned potential's guess (PET-MAD or PET-OMat) where that lies near the starting structure, and from the starting structure too where the guess goes far. A few collinear magnetic orders are tried wherever a moment survives, and the relaxation keeps the starting symmetry unless such an order lowers it. All this is at 0 K, for perfectly ordered crystals, without zero-point energy, spin–orbit coupling, a Hubbard U or long-range dispersion forces."}, "structure": {"cell": {"a": 6.208, "c": 7.254}, "sites": [["K", "4a", 0, 0, 0.25], ["N", "4d", 0, 0.5, 0], ["N", "8h", 0.135, 0.635, 0]], "relaxed_in": "PBE", "starting_structure": "a measured one from the Crystallography Open Database", "before_relaxation": {"space_group": "I4/mcm", "cell": {"a": 6.094, "c": 7.056}, "sites": [["K", "4a", 0, 0, 0.25], ["N", "4d", 0, 0.5, 0], ["N", "8h", 0.133, 0.633, 0]]}}, "values": {"volume_Å3_per_atom": 17.47, "density_g_per_cm3": 1.93, "formation_energy_eV_per_atom": -0.122, "band_gap_eV": 4.16, "least_direct_gap_eV": 4.16, "magnetic_order": "none"}, "measured": ["Measured at an unlisted temperature: a = 6.094 Å and c = 7.056 Å (Frevel, Journal of the American Chemical Society, 1936; COD 1010391). Cells that old were often given in kX units, and so may be 0.2% too short. The relaxed volume is 6.7% larger. In the measured cell, the relaxed fractional coordinates put every atom within 0.02 Å of its measured place."], "notes_on_the_results": {"notes": ["Relaxed KN₃: space group I4/mcm, 8 atoms in the primitive cell, 17.47 Å³ per atom, 1.93 g/cm³", "Neighbours: K has 8 N at 3.02 Å [KN₈ square antiprism; 8 more N at 3.59 Å]. N1 has 2 N at 1.19 Å (180° apart). N2 has 1 N at 1.19 Å and 4 K at 3.02 Å. The shortest K–K distance is 3.63 Å.", "Formation energy: −0.122 eV per atom, from bcc K (space group Im-3m) and N₂ molecules.", "Magnetism: no moments survive from a start with parallel spins.", "Band gap (PBE): 4.16 eV, direct, at the zone-boundary point k = (0, 0, 1). Here k is in the reciprocal axes of the conventional cell."]}, "run_times": {"this_calculation": ["PBE single point, 2 runs (8 atoms): 1 s (7×7×7 k-mesh) and 4 s (4×4×4 k-mesh, spin-polarised) on 4 vCPUs (AMD EPYC).", "PBE relaxation (8 atoms, 4×4×4 k-mesh, 7 steps): 4 s on 4 vCPUs (AMD EPYC).", "PBE single point with band energies, 2 runs (8 atoms, 4×4×4 k-mesh): 1 s (bands at 13 k-points) and 2 s (bands at 57 k-points) on 4 vCPUs (AMD EPYC).", "Together these used 48 vCPU-seconds."]}}